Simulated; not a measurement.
{"formula": "Ta3Ni2Si", "space_group": "Fd-3m", "property": "electron–phonon coupling and superconductivity", "method": {"name": "Harmonic phonons and their coupling to the electrons by linear response in r²SCAN, without spin–orbit coupling, and then the isotropic Eliashberg equations, with an assumed μ* of 0.13, the conventional value (arXiv:cond-mat/9604124), which we take at the phonons' root mean square energy", "program": "dft", "known_error": "In our tests on 39 superconductors it gave 0.3 to 5.5 times the measured transition temperature, and typically 1.3 times, on 20 its λ was typically 1.5 times the value inferred from experiment, and a few metals that hardly superconduct, or don't, got transitions of up to 12 K."}, "notes": ["The mesh of phonons stands for a supercell 11 Å wide. The electrons' smearing of 0.4 eV, with which the phonons were calculated, can hide a weak charge-density wave. For the sums over the Fermi surface, the phonons and their coupling were interpolated onto a much denser mesh.", "Spin–orbit coupling is left out, which may matter with Ta.", "In our test, V and two compounds of Ni got three to five times their measured transitions, and other crystals that are rich in V, Cr or Ni may too.", "Our own script gets the gap at 0 K, which is Δ and not 2Δ, from the isotropic transition by Mitrović's fit, the coherence length from that gap, and the penetration depth from λ and the plasma energy, as means over directions for a crystal without defects."], "structure": {"origin_choice": 2, "cell": {"a": 11.115}, "sites": [["Ta", "48f", 0.4222, 0.125, 0.125], ["Ni", "32e", 0.2074, 0.2074, 0.2074], ["Si", "16c", 0, 0, 0]], "relaxed_in": "r²SCAN", "starting_structure": "a calculated one from the Materials Project"}, "values": {"electron_phonon_coupling_lambda": 0.57, "lambda_by_the_element_that_moves": {"Ta": 0.46, "Ni": 0.1, "Si": 0.02}, "three_lowest_branches_share_of_lambda_percent": 19, "most_strongly_coupled_share_of_the_zone_that_gives_half_of_lambda_percent": 37, "superconducting_temperature_K": 1.6, "superconducting_temperature_at_other_mu_star_K": {"0.10": 2.4, "0.16": 0.95}, "superconducting_temperature_anisotropic_K": 1.6, "superconducting_temperature_by_mcmillans_formula_K": 1.8, "superconducting_temperature_by_allen_and_dynes_formula_K": 1.9, "superconducting_gap_meV": 0.24, "gap_spread_percent": 49, "london_penetration_depth_nm": 160, "coherence_length_nm": 78, "sommerfeld_coefficient_with_phonon_enhancement_mJ_per_K2_per_mol_of_formula_units": 15, "states_of_both_spins_at_fermi_level_per_eV_per_atom": 0.66, "plasma_energy_eV": 1.6, "root_mean_square_fermi_speed_1e6_m_per_s": 0.14, "coupling_weighted_logarithmic_mean_phonon_energy_meV": 12, "coupling_weighted_root_mean_square_phonon_energy_meV": 16, "lambda_times_mean_square_phonon_energy_meV2": 140, "phonon_energy_below_which_half_of_lambda_lies_meV": 13, "highest_phonon_energy_meV": 46}, "ground_state": {"method": "r²SCAN", "program": "dft", "energy_above_hull_meV_per_atom": 84, "magnetic_order": "none"}, "notes_on_the_results": {"notes": ["The anisotropic transition temperature is from equations that let the gap vary over the Fermi surface, and follow the density of states away from the Fermi level. At a quarter of that temperature, the middle 90% of the states at the Fermi level have gaps of 0.18 to 0.30 meV, a spread of 49% of their mean.", "With an eighth of the points on the mesh for the Fermi surface, λ comes out 6% lower, and the transition 0.3 K lower. That is usually mostly the coarser mesh's own error, and no error bar. The full mesh's density of states is within 3% of the converged one. The phonons' own mesh wasn't refined. At q = (0.5, 0.5, 0.5) in the reciprocal axes of the cell that is given, where a distortion would double the primitive cell, the phonons are merely interpolated, so an instability there could be missed."]}, "run_times": {"this_property": ["r²SCAN single point, 2 runs (24 atoms): 11 s (3×3×3 k-mesh) and 24 s (7×7×7 k-mesh) on 4 vCPUs.", "r²SCAN relaxation (24 atoms, 5×5×5 k-mesh, 3 steps): 17 s on 4 vCPUs (Intel Xeon Platinum 8488C).", "r²SCAN DFPT electron–phonon coupling with its ground state, Boltzmann resistivity and Eliashberg equations (24 atoms, 108 k-points, 4-point q-mesh, 2,048-point fine k- and q-mesh): 2.0 h on 60 vCPUs (Intel Xeon).", "Together these used 120 vCPU-hours."]}}